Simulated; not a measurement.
{"formula": "C26H26O8", "space_group": "P-1", "property": "electric field gradients and quadrupole couplings", "method": {"name": "r²SCAN+rVV10", "program": "dft", "known_error": "In our tests on 74 crystals, 83 quadrupole couplings of various elements lay typically 10% from the measured ones, and within 25% four times in five, though small ones can be far off."}, "notes": ["The gradients are for atoms at rest. Vzz is the tensor's principal value of largest size. A coupling is the size of eQVzz/h, for the isotope's tabulated quadrupole moment Q (Stone, IAEA, INDC(NDS)-0833, 2021). A site's number counts its element's sites in the structure's order.", "Our tests had no ²H. Where water or a CH₃, NH₃ or NH₄ group turns, a measured coupling is an average, and can be far smaller.", "The remaining notes are on the crystal's structure and ground state.", "In a crystal of molecules, the gap in r²SCAN+rVV10 was typically 35 to 45% narrower than by G₀W₀ in our tests."], "caution": "Some of these results are doubtful; see the notes after them.", "structure": {"cell": {"a": 5.835, "b": 8.534, "c": 10.96, "alpha": 94.16, "beta": 97.11, "gamma": 94.29}, "sites": [["C", "2i", 0.0199, 0.0421, 0.1267], ["C", "2i", 0.0254, 0.0758, 0.2627], ["C", "2i", 0.1485, 0.8981, 0.9542], ["C", "2i", 0.1714, 0.9402, 0.0804], ["C", "2i", 0.2398, 0.6076, 0.1228], ["C", "2i", 0.2767, 0.4506, 0.1353], ["C", "2i", 0.2782, 0.6541, 0.4702], ["C", "2i", 0.3276, 0.4736, 0.7759], ["C", "2i", 0.379, 0.8937, 0.1603], ["C", "2i", 0.3642, 0.3164, 0.7868], ["C", "2i", 0.4186, 0.7253, 0.1629], ["C", "2i", 0.492, 0.4097, 0.1866], ["C", "2i", 0.4878, 0.7711, 0.5043], ["H", "2i", 0.0412, 0.7701, 0.6112], ["H", "2i", 0.0666, 0.8202, 0.4317], ["H", "2i", 0.07, 0.6393, 0.0861], ["H", "2i", 0.136, 0.3601, 0.1083], ["H", "2i", 0.1597, 0.5059, 0.7366], ["H", "2i", 0.2732, 0.598, 0.3768], ["H", "2i", 0.2681, 0.8221, 0.9173], ["H", "2i", 0.2763, 0.5608, 0.5333], ["H", "2i", 0.2279, 0.2241, 0.7547], ["H", "2i", 0.3537, 0.2886, 0.4982], ["H", "2i", 0.4899, 0.8624, 0.4395], ["H", "2i", 0.5175, 0.287, 0.1997], ["H", "2i", 0.489, 0.8283, 0.5968], ["O", "2i", 0.035, 0.7841, 0.7053], ["O", "2i", 0.0644, 0.727, 0.4783], ["O", "2i", 0.0794, 0.9777, 0.3346], ["O", "2i", 0.4847, 0.0021, 0.7836]], "relaxed_in": "r²SCAN+rVV10", "starting_structure": "a measured one from the Crystallography Open Database"}, "values": {"sites": {"C1": {"Vzz_1e21_V_per_m2": 2.45, "asymmetry": 0.39}, "C2": {"Vzz_1e21_V_per_m2": 3.51, "asymmetry": 0.67}, "C3": {"Vzz_1e21_V_per_m2": 3.16, "asymmetry": 0.15}, "C4": {"Vzz_1e21_V_per_m2": 2.72, "asymmetry": 0.22}, "C5": {"Vzz_1e21_V_per_m2": 3.29, "asymmetry": 0.15}, "C6": {"Vzz_1e21_V_per_m2": 3.06, "asymmetry": 0.07}, "C7": {"Vzz_1e21_V_per_m2": 4.46, "asymmetry": 0.11}, "C8": {"Vzz_1e21_V_per_m2": 3.19, "asymmetry": 0.04}, "C9": {"Vzz_1e21_V_per_m2": 4.62, "asymmetry": 0.16}, "C10": {"Vzz_1e21_V_per_m2": 3.56, "asymmetry": 0.12}, "C11": {"Vzz_1e21_V_per_m2": 2.3, "asymmetry": 0.47}, "C12": {"Vzz_1e21_V_per_m2": 3.68, "asymmetry": 0.01}, "C13": {"Vzz_1e21_V_per_m2": 0.66, "asymmetry": 0.21}, "H1": {"Vzz_1e21_V_per_m2": 1.74, "asymmetry": 0.19, "isotope": "2H", "quadrupole_coupling_size_MHz": 0.121, "highest_NQR_line_MHz": 0.096}, "H2": {"Vzz_1e21_V_per_m2": 3.56, "asymmetry": 0.14, "isotope": "2H", "quadrupole_coupling_size_MHz": 0.246, "highest_NQR_line_MHz": 0.193}, "H3": {"Vzz_1e21_V_per_m2": 2.86, "asymmetry": 0.06, "isotope": "2H", "quadrupole_coupling_size_MHz": 0.197, "highest_NQR_line_MHz": 0.151}, "H4": {"Vzz_1e21_V_per_m2": 2.91, "asymmetry": 0.06, "isotope": "2H", "quadrupole_coupling_size_MHz": 0.201, "highest_NQR_line_MHz": 0.154}, "H5": {"Vzz_1e21_V_per_m2": 2.86, "asymmetry": 0.05, "isotope": "2H", "quadrupole_coupling_size_MHz": 0.197, "highest_NQR_line_MHz": 0.15}, "H6": {"Vzz_1e21_V_per_m2": 2.68, "asymmetry": 0.07, "isotope": "2H", "quadrupole_coupling_size_MHz": 0.185, "highest_NQR_line_MHz": 0.142}, "H7": {"Vzz_1e21_V_per_m2": 2.85, "asymmetry": 0.06, "isotope": "2H", "quadrupole_coupling_size_MHz": 0.197, "highest_NQR_line_MHz": 0.151}, "H8": {"Vzz_1e21_V_per_m2": 2.7, "asymmetry": 0.09, "isotope": "2H", "quadrupole_coupling_size_MHz": 0.186, "highest_NQR_line_MHz": 0.144}, "H9": {"Vzz_1e21_V_per_m2": 2.81, "asymmetry": 0.04, "isotope": "2H", "quadrupole_coupling_size_MHz": 0.194, "highest_NQR_line_MHz": 0.148}, "H10": {"Vzz_1e21_V_per_m2": 2.79, "asymmetry": 0.03, "isotope": "2H", "quadrupole_coupling_size_MHz": 0.193, "highest_NQR_line_MHz": 0.146}, "H11": {"Vzz_1e21_V_per_m2": 2.76, "asymmetry": 0.03, "isotope": "2H", "quadrupole_coupling_size_MHz": 0.19, "highest_NQR_line_MHz": 0.144}, "H12": {"Vzz_1e21_V_per_m2": 2.75, "asymmetry": 0.03, "isotope": "2H", "quadrupole_coupling_size_MHz": 0.19, "highest_NQR_line_MHz": 0.144}, "H13": {"Vzz_1e21_V_per_m2": 2.75, "asymmetry": 0.03, "isotope": "2H", "quadrupole_coupling_size_MHz": 0.19, "highest_NQR_line_MHz": 0.144}, "O1": {"Vzz_1e21_V_per_m2": 12.1, "asymmetry": 0.09, "Vzz_axis": "at 48° to the line to its nearest atom, an H", "isotope": "17O", "quadrupole_coupling_size_MHz": 7.48, "highest_NQR_line_MHz": 2.24}, "O2": {"Vzz_1e21_V_per_m2": -15.3, "asymmetry": 0.91, "Vzz_axis": "at 84° to the line to its nearest atom, an H", "isotope": "17O", "quadrupole_coupling_size_MHz": 9.48, "highest_NQR_line_MHz": 2.55}, "O3": {"Vzz_1e21_V_per_m2": -14.3, "asymmetry": 0.25, "Vzz_axis": "at 89° to its shortest bond (to C)", "isotope": "17O", "quadrupole_coupling_size_MHz": 8.88, "highest_NQR_line_MHz": 2.63}, "O4": {"Vzz_1e21_V_per_m2": -17.4, "asymmetry": 0.23, "Vzz_axis": "at 90° to its shortest bond (to C)", "isotope": "17O", "quadrupole_coupling_size_MHz": 10.8, "highest_NQR_line_MHz": 3.2}}}, "ground_state": {"method": "r²SCAN+rVV10", "program": "dft", "energy_above_hull_meV_per_atom": 181, "magnetic_order": "none"}, "notes_on_the_results": {"notes": ["By Löwdin's projections, O2's p orbital along the axis of Vzz holds 1.89 electrons, and the two across it 1.50 each on average; O3's p orbital along the axis of Vzz holds 1.83 electrons, and the two across it 1.48 each on average; O4's p orbital along the axis of Vzz holds 1.85 electrons, and the two across it 1.43 each on average. These counts move charge from anions to cations, so they compare only between sites with like neighbours, and to about 0.03 electron. In our tests such counts followed large changes of a gradient, but not always those of about 10%.", "Where the asymmetry is near 1, Vzz's sign and axis say little.", "The remaining notes are on the crystal's structure and ground state.", "Its volume ends 9% smaller than in the measured structure from which it began. The calculation leaves out thermal and zero-point expansion."]}, "run_times": {"this_property": ["r²SCAN+rVV10 single point with electric field gradients (60 atoms, 84 k-points): 26 s on 16 vCPUs (AMD EPYC).", "r²SCAN+rVV10 single point (60 atoms, 84 k-points): 36 s on 16 vCPUs (AMD EPYC).", "Together these used 17 vCPU-minutes."]}}